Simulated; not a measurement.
{"formula": "MnV2Te6", "space_group": "C2/m", "property": "orbital make-up of the electronic states", "method": {"name": "r²SCAN+rVV10, with Löwdin's projections of the states", "program": "our DFT code", "known_error": "In our tests on 61 crystals, our DFT code and VASP agreed within 0.05 eV on a centre and 1 point on a share nine times in ten, but another choice of orbitals often changes a share by 10 to 60% of itself, and typically moves a centre by 0.1 eV, or by 0.3 for an early metal's d and 0.7 for a metal's p."}, "notes": ["Our DFT code projects the states on free atoms' orbitals, made orthogonal by Löwdin's method, and our own script averages over energy, so counts and shares are approximate.", "A shell's centre is the mean energy of the middle 80% of its filled states, over all its element's atoms, and its marks are the means around their 10% and 90% points. Its count includes its share of the bonds, so a formally empty shell has one too.", "Energies are from the Fermi level, and states are counted down to −12 eV, or −17 for V 3d, Te 5s and Te 5p. A shell may have gaps between its marks, so its centre is a mean and needn't be a level. Weight in a distant band can pull a mark far out, and the centre too.", "Densities of states are of both spins, and are converged to about 5%, except beside narrow peaks and in dips. Those at the Fermi level are averaged over about 0.1 eV, so beside a steep edge they take in its tail.", "The rest of the states lies in shells that aren't named, such as most elements' outer s, or in no orbital, as between the atoms. Most metals' empty p shells aren't projected on, so their neighbours' counts and shares take in part of that weight.", "These states are calculated without spin–orbit coupling, which would split Te 5p.", "The remaining notes are on the crystal's structure and ground state.", "r²SCAN+rVV10 can give a metal moments that are too large, or that the real one lacks, and can choose the wrong order."], "caution": "The crystal's structure or ground state is in some doubt; see the notes after the results.", "values": {"filled_shells": {"Mn 3d": {"electrons_per_atom": 5.5, "centre_eV": -3.35, "lower_mark_eV": -4.6, "upper_mark_eV": -1.7}, "V 3d": {"electrons_per_atom": 3.9, "centre_eV": -1.77, "lower_mark_eV": -4.3, "upper_mark_eV": -0.4}, "Te 5s": {"electrons_per_atom": 1.9, "centre_eV": -11.22, "lower_mark_eV": -12.2, "upper_mark_eV": -8.2}, "Te 5p": {"electrons_per_atom": 4.3, "centre_eV": -2.86, "lower_mark_eV": -4.9, "upper_mark_eV": -1.0}}, "states_at_the_fermi_level_per_eV_per_atom": 0.46, "mean_states_per_eV_per_atom_in_ranges_from_the_fermi_level": {"−1.5 to 0 eV": 0.68, "−0.3 to 0 eV": 0.45, "0 to 0.3 eV": 0.53, "0 to 1.5 eV": 0.62}, "shares_at_the_fermi_level_percent": {"V 3d": 55, "Te 5p": 40, "Mn 3d": 3, "Te 5s": 1, "the rest": 2}, "states_at_the_fermi_level_per_eV_per_atom_of_its_element": {"Mn 3d": 0.1, "V 3d": 1.13, "Te 5s": 0.005, "Te 5p": 0.28}}, "structure": {"cell": {"a": 14.327, "b": 3.721, "c": 9.123, "beta": 104.57}, "sites": [["Mn", "2a", 0, 0, 0], ["V", "4i", 0.3194, 0, 0.6425], ["Te", "4i", 0.0363, 0, 0.3053], ["Te", "4i", 0.317, 0, 0.3495], ["Te", "4i", 0.3614, 0, 0.9569]], "relaxed_in": "r²SCAN+rVV10", "starting_structure": "a calculated one from the Open Quantum Materials Database"}, "ground_state": {"method": "r²SCAN+rVV10", "program": "our DFT code", "energy_above_hull_meV_per_atom": 53, "magnetic_order": "antiferromagnetic", "kind_of_order_is_decided_in_this_method": false}, "notes_on_the_results": {"notes": ["Within 1.5 eV of the Fermi level the density of states, per eV and atom and averaged over about 0.1 eV, is highest (1.02) at −1.45 eV. Within 1.5 eV of the Fermi level it is lowest (0.33) at +0.45 eV.", "The remaining notes are on the crystal's structure and ground state.", "The crystal's relaxation moved far from the starting structure.", "The magnetic order is undecided, since the lowest states are too close to rank with confidence."]}, "run_times": {"this_property": ["Our DFT code, r²SCAN+rVV10 single point with density of states (18 atoms, 10×10×10 k-mesh, 18×18×18 k-mesh for the density of states, spin-polarised): 7.0 min on 32 vCPUs (AMD EPYC)."]}}